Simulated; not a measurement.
{"formula": "C19H14N4OS", "space_group": "P-1", "property": "electric field gradients and quadrupole couplings", "method": {"name": "r²SCAN+rVV10", "program": "dft", "known_error": "In our tests on 74 crystals, 83 quadrupole couplings of various elements lay typically 10% from the measured ones, and within 25% four times in five, though small ones can be far off."}, "notes": ["The gradients are for atoms at rest. Vzz is the tensor's principal value of largest size. A coupling is the size of eQVzz/h, for the isotope's tabulated quadrupole moment Q (Stone, IAEA, INDC(NDS)-0833, 2021). A site's number counts its element's sites in the structure's order.", "Our tests had no ²H, and no ¹⁴N in a molecule. Where water or a CH₃, NH₃ or NH₄ group turns, a measured coupling is an average, and can be far smaller.", "The remaining notes are on the crystal's structure and ground state.", "In a crystal of molecules, the gap in r²SCAN+rVV10 was typically 35 to 45% narrower than by G₀W₀ in our tests."], "caution": "Some of these results are doubtful; see the notes after them.", "structure": {"cell": {"a": 9.097, "b": 9.235, "c": 10.338, "alpha": 114.98, "beta": 97.91, "gamma": 95.59}, "sites": [["C", "2i", 0.0017, 0.2679, 0.0319], ["C", "2i", 0.0188, 0.8496, 0.1129], ["C", "2i", 0.05, 0.1181, 0.4037], ["C", "2i", 0.0821, 0.2169, 0.5522], ["C", "2i", 0.119, 0.4161, 0.077], ["C", "2i", 0.1273, 0.9882, 0.168], ["C", "2i", 0.1623, 0.1062, 0.3212], ["C", "2i", 0.1607, 0.5107, 0.3529], ["C", "2i", 0.1762, 0.5362, 0.2307], ["C", "2i", 0.1807, 0.8785, 0.9247], ["C", "2i", 0.2257, 0.3061, 0.621], ["C", "2i", 0.2231, 0.6323, 0.4918], ["C", "2i", 0.2566, 0.6846, 0.2516], ["C", "2i", 0.3005, 0.7794, 0.5106], ["C", "2i", 0.3065, 0.1989, 0.3907], ["C", "2i", 0.3177, 0.8054, 0.3899], ["C", "2i", 0.3372, 0.2975, 0.5396], ["C", "2i", 0.3434, 0.0727, 0.9533], ["C", "2i", 0.4659, 0.637, 0.9209], ["H", "2i", 0.006, 0.7745, 0.3857], ["H", "2i", 0.0474, 0.1735, 0.8167], ["H", "2i", 0.0635, 0.9472, 0.6488], ["H", "2i", 0.0995, 0.3976, 0.3397], ["H", "2i", 0.2087, 0.6138, 0.5865], ["H", "2i", 0.2486, 0.3821, 0.7372], ["H", "2i", 0.2684, 0.7026, 0.1564], ["H", "2i", 0.3453, 0.8734, 0.6199], ["H", "2i", 0.3785, 0.9197, 0.404], ["H", "2i", 0.3937, 0.1928, 0.3283], ["H", "2i", 0.3798, 0.5623, 0.9406], ["H", "2i", 0.4167, 0.6718, 0.8382], ["H", "2i", 0.4491, 0.3681, 0.5919], ["H", "2i", 0.4413, 0.4273, 0.1118], ["O", "2i", 0.1668, 0.4357, 0.979], ["N", "2i", 0.0802, 0.7436, 0.8745], ["N", "2i", 0.2044, 1.0012, 0.0682], ["N", "2i", 0.2711, 0.9246, 0.8532], ["N", "2i", 0.3085, 0.1262, 0.0858], ["S", "2i", 0.4706, 0.1856, 0.9073]], "relaxed_in": "r²SCAN+rVV10", "starting_structure": "a measured one from the Crystallography Open Database"}, "values": {"sites": {"C1": {"Vzz_1e21_V_per_m2": 2.63, "asymmetry": 0.45}, "C2": {"Vzz_1e21_V_per_m2": 2.24, "asymmetry": 0.37}, "C3": {"Vzz_1e21_V_per_m2": 3.12, "asymmetry": 0.21}, "C4": {"Vzz_1e21_V_per_m2": 3.18, "asymmetry": 0.07}, "C5": {"Vzz_1e21_V_per_m2": 4.66, "asymmetry": 0.15}, "C6": {"Vzz_1e21_V_per_m2": -3.18, "asymmetry": 0.36}, "C7": {"Vzz_1e21_V_per_m2": -1.93, "asymmetry": 0.89}, "C8": {"Vzz_1e21_V_per_m2": 3.68, "asymmetry": 0.2}, "C9": {"Vzz_1e21_V_per_m2": 2.19, "asymmetry": 0.63}, "C10": {"Vzz_1e21_V_per_m2": -2.19, "asymmetry": 0.29}, "C11": {"Vzz_1e21_V_per_m2": 3.55, "asymmetry": 0.03}, "C12": {"Vzz_1e21_V_per_m2": 3.13, "asymmetry": 0.04}, "C13": {"Vzz_1e21_V_per_m2": 3.34, "asymmetry": 0.14}, "C14": {"Vzz_1e21_V_per_m2": 3.66, "asymmetry": 0.02}, "C15": {"Vzz_1e21_V_per_m2": 3.16, "asymmetry": 0.26}, "C16": {"Vzz_1e21_V_per_m2": 3.0, "asymmetry": 0.12}, "C17": {"Vzz_1e21_V_per_m2": 3.07, "asymmetry": 0.09}, "C18": {"Vzz_1e21_V_per_m2": 1.47, "asymmetry": 0.16}, "C19": {"Vzz_1e21_V_per_m2": 3.14, "asymmetry": 0.02}, "H1": {"Vzz_1e21_V_per_m2": 2.87, "asymmetry": 0.05, "isotope": "2H", "quadrupole_coupling_size_MHz": 0.199, "highest_NQR_line_MHz": 0.151}, "H2": {"Vzz_1e21_V_per_m2": 2.9, "asymmetry": 0.06, "isotope": "2H", "quadrupole_coupling_size_MHz": 0.2, "highest_NQR_line_MHz": 0.153}, "H3": {"Vzz_1e21_V_per_m2": 2.85, "asymmetry": 0.07, "isotope": "2H", "quadrupole_coupling_size_MHz": 0.197, "highest_NQR_line_MHz": 0.151}, "H4": {"Vzz_1e21_V_per_m2": 2.87, "asymmetry": 0.06, "isotope": "2H", "quadrupole_coupling_size_MHz": 0.199, "highest_NQR_line_MHz": 0.152}, "H5": {"Vzz_1e21_V_per_m2": 2.85, "asymmetry": 0.05, "isotope": "2H", "quadrupole_coupling_size_MHz": 0.197, "highest_NQR_line_MHz": 0.15}, "H6": {"Vzz_1e21_V_per_m2": 2.89, "asymmetry": 0.05, "isotope": "2H", "quadrupole_coupling_size_MHz": 0.199, "highest_NQR_line_MHz": 0.152}, "H7": {"Vzz_1e21_V_per_m2": 2.9, "asymmetry": 0.03, "isotope": "2H", "quadrupole_coupling_size_MHz": 0.201, "highest_NQR_line_MHz": 0.152}, "H8": {"Vzz_1e21_V_per_m2": 2.86, "asymmetry": 0.03, "isotope": "2H", "quadrupole_coupling_size_MHz": 0.198, "highest_NQR_line_MHz": 0.15}, "H9": {"Vzz_1e21_V_per_m2": 2.88, "asymmetry": 0.06, "isotope": "2H", "quadrupole_coupling_size_MHz": 0.199, "highest_NQR_line_MHz": 0.152}, "H10": {"Vzz_1e21_V_per_m2": 2.86, "asymmetry": 0.07, "isotope": "2H", "quadrupole_coupling_size_MHz": 0.198, "highest_NQR_line_MHz": 0.152}, "H11": {"Vzz_1e21_V_per_m2": 2.68, "asymmetry": 0.06, "isotope": "2H", "quadrupole_coupling_size_MHz": 0.185, "highest_NQR_line_MHz": 0.142}, "H12": {"Vzz_1e21_V_per_m2": 2.76, "asymmetry": 0.04, "isotope": "2H", "quadrupole_coupling_size_MHz": 0.191, "highest_NQR_line_MHz": 0.145}, "H13": {"Vzz_1e21_V_per_m2": 2.87, "asymmetry": 0.06, "isotope": "2H", "quadrupole_coupling_size_MHz": 0.199, "highest_NQR_line_MHz": 0.152}, "H14": {"Vzz_1e21_V_per_m2": 2.8, "asymmetry": 0.04, "isotope": "2H", "quadrupole_coupling_size_MHz": 0.193, "highest_NQR_line_MHz": 0.147}, "O": {"Vzz_1e21_V_per_m2": -18.0, "asymmetry": 0.23, "isotope": "17O", "quadrupole_coupling_size_MHz": 11.1, "highest_NQR_line_MHz": 3.31}, "N1": {"Vzz_1e21_V_per_m2": -8.98, "asymmetry": 0.05, "Vzz_axis": "at 60° to its shortest bond (to C)", "isotope": "14N", "quadrupole_coupling_size_MHz": 4.44, "highest_NQR_line_MHz": 3.39}, "N2": {"Vzz_1e21_V_per_m2": -4.45, "asymmetry": 0.81, "Vzz_axis": "at 89° to its shortest bond (to N)", "isotope": "14N", "quadrupole_coupling_size_MHz": 2.2, "highest_NQR_line_MHz": 2.1}, "N3": {"Vzz_1e21_V_per_m2": -6.83, "asymmetry": 0.46, "Vzz_axis": "at 52° to its shortest bond (to C)", "isotope": "14N", "quadrupole_coupling_size_MHz": 3.37, "highest_NQR_line_MHz": 2.92}, "N4": {"Vzz_1e21_V_per_m2": 9.32, "asymmetry": 0.68, "Vzz_axis": "at 56° to its shortest bond (to C)", "isotope": "14N", "quadrupole_coupling_size_MHz": 4.6, "highest_NQR_line_MHz": 4.24}, "S": {"Vzz_1e21_V_per_m2": -22.5, "asymmetry": 0.82, "isotope": "33S", "quadrupole_coupling_size_MHz": 37.8, "highest_NQR_line_MHz": 20.9}}}, "ground_state": {"method": "r²SCAN+rVV10", "program": "dft", "energy_above_hull_meV_per_atom": 245, "magnetic_order": "none"}, "notes_on_the_results": {"notes": ["By Löwdin's projections, N1's p orbital along the axis of Vzz holds 1.60 electrons, and the two across it 1.15 each on average; N3's p orbital along the axis of Vzz holds 1.56 electrons, and the two across it 1.19 each on average; N4's p orbital along the axis of Vzz holds 0.96 electrons, and the two across it 1.42 each on average. These counts move charge from anions to cations, so they compare only between sites with like neighbours, and to about 0.03 electron. In our tests such counts followed large changes of a gradient, but not always those of about 10%.", "Where the asymmetry is near 1, Vzz's sign and axis say little."]}, "run_times": {"this_property": ["r²SCAN+rVV10 single point with electric field gradients (78 atoms, 60 k-points): 55 s on 16 vCPUs (Intel Xeon).", "r²SCAN+rVV10 single point (78 atoms, 60 k-points): 79 s on 16 vCPUs (Intel Xeon).", "Together these used 36 vCPU-minutes."]}}